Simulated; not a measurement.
{"formula": "Bi2CoTiO6", "space_group": "R3", "property": "refractive index and optical absorption", "method": {"name": "r²SCAN+U by independent particles, moved to HSE06's gap, without excitons, local fields, phonons or spin–orbit coupling", "program": "dft", "known_error": "We have no test on magnets, and in our tests on 54 other crystals with direct gaps over 1.2 eV, it missed the refractive index measured below the gap by 3% on average."}, "notes": ["In a magnet one shift for all transitions is crude, and those within an ion's own shell, which colour many such crystals, are missing. If p, d or f levels of Bi form a band edge, spin–orbit coupling mixes them, which can brighten a weak or forbidden transition, though not one that parity forbids.", "Spin–orbit coupling, which is left out, narrows the band gap by an estimated 0.32 eV, and may move the onsets by as much. A solar cell's efficiency could be far from this one.", "The onsets share the error of HSE06's gap. In our tests on 44 magnetic insulators of 3d metals, HSE06 missed the measured gap, mostly an edge of absorption, by 0.7 eV on average, and was usually too wide.", "The remaining notes are on the crystal's structure and ground state.", "In our tests on oxides, the gap in r²SCAN with a U missed measured ones by 0.5 eV on average, and was about as often too wide as too narrow.", "With spin–orbit coupling a gap in r²SCAN+U is usually too narrow, so it needn't be nearer the real one than the gap without.", "r²SCAN+U can choose the wrong magnetic order, or give one to a crystal that really has none."], "values": {"refractive_index_at_long_wavelengths": 2.44, "electronic_permittivity": 5.95, "refractive_index_at_589_nm": 2.56, "refractive_index_at_589_nm_by_polarisation": {"across c": 2.6, "along c": 2.47}, "birefringence_at_long_wavelengths": 0.101, "birefringence_at_589_nm": 0.127, "abbe_number": 16, "onset_of_direct_absorption_at_1_per_μm_eV": 3.67, "onset_above_band_gap_eV": 0.2, "onset_of_direct_absorption_at_10_per_μm_eV": 3.76, "direct_absorption_at_589_nm_per_μm": 0, "efficiency_of_an_ideal_solar_cell_0.5_μm_thick_by_direct_absorption_percent": 0.6}, "structure": {"cell": {"a": 5.615, "c": 13.967}, "sites": [["Bi", "3a", 0, 0, 0], ["Bi", "3a", 0, 0, 0.4952], ["Co", "3a", 0, 0, 0.7211], ["Ti", "3a", 0, 0, 0.2188], ["O", "9b", 0.1006, 0.7342, 0.7835], ["O", "9b", 0.1029, 0.337, 0.2808]], "relaxed_in": "r²SCAN+U (U = 2.3 eV on Co and 1.4 eV on Ti)", "starting_structure": "a calculated one from the Alexandria database"}, "ground_state": {"method": "r²SCAN+U", "program": "dft", "energy_above_hull_meV_per_atom": 22, "magnetic_order": "antiferromagnetic"}, "notes_on_the_results": {"notes": ["Every transition is moved up by 0.65 eV, which makes the least direct gap 3.65 eV, as in HSE06. The band gap in HSE06 is 3.47 eV, and without phonons nothing is absorbed between the two.", "The transition across r²SCAN+U's least direct gap is weak: its Kane energy 2|p|²/m is 0.03 eV, as a mean over polarisations (0.05 across c and 0.00 along c). The first transition at that point whose mean Kane energy is 1 eV or more lies 0.39 eV higher.", "The polarisations' onsets lie close together: their spread, from where one reaches 1 per μm to where all do, is 0.02 eV.", "Up to 11 eV, the mean ε₂, smoothed by 0.1 eV, has peaks of 5.8 at 4.7 eV, 8.5 at 5.7 eV and 9.0 at 7.2 eV."]}, "run_times": {"this_property": ["HSE06 single point with band energies (20 atoms, 32 k-points, bands at 2 k-points, spin-polarised): 2.2 min on 16 vCPUs (AMD EPYC).", "r²SCAN+U single point with independent-particle optics, 2 runs (20 atoms, 196 k-points, spin-polarised): 68 s (1 k-point for the optics, 51 empty bands) and 12 min (77 empty bands, k·p interpolation between the k-points) on 16 vCPUs (AMD EPYC).", "Together these used 4.0 vCPU-hours."]}}